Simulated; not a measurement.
{"property": "capture of carriers at a defect's level", "host": "rutile TiO₂", "formula": "TiO2", "space_group": "P4_2/mnm", "defect": "Al on a site of Ti", "symbol": "Al_Ti", "level": "(+1/0)", "series": ["Capture at the levels of Al_Ti in rutile TiO₂", "Capture at the (+1/0) level of Al_Ti in rutile TiO₂, alone and with a neighbouring defect", "Capture at the (+1/0) level of defects on a site of Ti in rutile TiO₂", "Capture at the (+1/0) level of Al on a cation's site, in several hosts"], "method": "Every value is calculated by DFT, and not measured, in our plane-wave PAW DFT code. Each is under its method's name: the screened hybrid HSE06; DD-r²SCAN, which is r²SCAN with a share of 1/ε∞ = 0.143 of unscreened exact exchange; the middle-range hybrid HISS; or plain r²SCAN, whose gap is too narrow. The cell has 144 sites, on r²SCAN's lattice, with one mean-value k-point and smooth cutoffs centred on 510 eV (HSE06 and HISS) and 540 eV (DD-r²SCAN and r²SCAN). Each charge's start came from a search of many sites, shapes and spins in r²SCAN and HSE06, on an earlier build. HSE06 relaxed those starts. To find two states that a downhill path joins, one charge's structure is then given the other charge and relaxed. Each method relaxed both states at those spins, and followed each along the line through the minima, with closed shells kept unpolarised. Lower electronic states were searched for at both minima's structures, and not at the other points. The points take a looser SCF tolerance than the default, which moved a test's energy by under 0.2 meV. Where the carrier leaves its orbital on the defect, the difference of the two curves is extended as a straight line. Levels have Kumagai and Oba's correction (Phys. Rev. B 89, 195205), and count from that method's own band edges. The ions beyond the cell are added, as a second vibration that a point charge displaces, to the relaxation energies, Huang–Rhys factors, light, barriers and cross-sections. Cross-sections follow Alkauskas, Yan and Van de Walle (Phys. Rev. B 90, 075202), on each method's anharmonic curves. All take HSE06's electron–phonon coupling with the bands within 26 meV of the edge, uncorrected for the cell's charge, and a point charge's Sommerfeld factor at HSE06's harmonic mean mass. That analysis is by our own code. There is no spin–orbit coupling, dispersion term, vibrational entropy or narrowing of the gap by vibrations.", "lab_check": {"result": "This kind missed most of the marks that were set before it was compared with measurements. Only its levels passed. The figures are HSE06's, mostly for Si, Ge and GaN, and no gate oxide or silicon nitride was checked.", "levels": "Passed in HSE06 and DD-r²SCAN, and missed in the other two. 55 of 57 were found, and missed by 0.13 eV on average (10% of the gap), and by up to 0.67. DD-r²SCAN's missed by 0.13, HISS's by 0.18 and r²SCAN's by 0.28. Differences within a host missed by 0.14 eV, which is 90% of their mean size, though those over 0.2 eV had the right sign in 93% of pairs. The only three in oxides (Ga₂O₃ and ZnO) were all about 0.4 eV too shallow (34 to 71% of their depth). HSE06's gaps of GaN and AlN are 8% too narrow, and the other hybrids' 5 to 16% too wide. Oxides' gaps may be further off.", "relaxation_energies": "Missed. 20 were too large by 0.17 eV on average (53% of the measured mean), as an offset and not a factor, and the other hybrids' were larger still. In GaN about 0.07 eV of that comes from how the measured ones are defined. Changes within a host were good to 28%, and those over 0.1 eV had the right sign in 96% of pairs. Ten phonon energies were 37% too low, largely as they leave out the ions beyond the cell.", "light": "Missed. All 16 energies were too low, by 0.45 eV on average (17%; DD-r²SCAN's missed by 12% and HISS's by 11%) and by up to 1.3 in ZnO, though changes over 0.2 eV within a host all had the right sign. Ten widths in GaN were within 11% on average, but their order was unreliable.", "cross_sections": "Missed badly. 30 of 44 got a value. The 16 that release under three times their relaxation energy were off by a median factor of 10, and by up to 10⁵. The other 14 were off by a median factor of about 6,000, and by up to 10¹⁰ or more, nearly all too low, as were all 7 at attractive centres.", "barriers": "Missed. The cross-sections' own had a value for only 11, which missed by 0.02 eV on average, or as much as their size. Of the 16 classical barriers on the curves, 8 were under 0.1 eV, and the rest were 0.12 to 2.3 eV. So a high barrier or a small cross-section here doesn't show that the real capture is slow."}, "known_error": "A random sample, of 69 levels of 25 defects, was repeated in HSE06 in a cell about twice as large, at one k-point. In gaps over 2 eV the levels moved by 0.3% of the gap on average, the relaxation energies by 1.5% of their mean and the barriers by 5% of theirs. In narrower gaps those were 1.3%, 7% and 27%, the last mostly in a few cases. Cross-sections typically moved under twofold, but at worst by over 10⁵ (in Ge). By the later, fuller set of those repeats, about one in nine distances between the minima, and one in seven Huang–Rhys factors, moved by 10% or more. Searching 26 crossings in all coordinates changed their barriers by about 20% of their mean, and lowered 5 by over 0.1 eV. In a small cell, VASP's HSE06 repeated 172 sums of the two relaxation energies to 0.3% of their mean in the wider gaps, and to 0.5% in the narrower. In one more it ended in another electronic state, and was 55% higher. A barrier that rests on an extended curve is rough. Searching 61 defects again, with three times the random moves, found a lower state at 7 of their 183 stable charges (4%).", "definitions": "Q is the mass-weighted distance along the straight line from the higher charge's minimum (x = 0) to the lower's (x = 1). A charge's relaxation energy is its energy at the other's structure above its own minimum. Its phonon energy is from the cell's curvature along Q about that minimum, and its Huang–Rhys factor counts the phonons in its relaxation. A barrier on the curves is the least classical energy at which the two states meet, with the carrier at its band's edge. Tunnelling or a crossing off the line can make a real activation energy far lower, and a repulsive centre's field adds to it. Marcus's is (released − λ)²/4λ, for the mean relaxation energy λ, where the two are within twofold. A capture is inverted if it releases more than the final charge's relaxation energy. Light's energies are vertical ones, between the level and that band's edge. They're given where they lie in the gap and both charges keep the carrier on the defect, and don't show that it glows. A width is at half height, for a Gaussian. It takes one vibration along the line for all those in the cell, and so is narrower than they would give wherever soft and stiff ones both take part. A cross-section is for direct capture by many phonons alone, into one final structure, and is the coefficient over √(3kT/m), with the density-of-states mass. It leaves out capture through excited or hydrogen-like states, other vibrations, Auger capture and light, so a real one can be far larger. The carrier is taken to be in its band, though many oxides trap holes by themselves. A host's atom between the sites, with an empty site beside it, has sometimes just swung aside by about 1 Å, with its bonds whole. A small v is a vacancy.", "notes_with_values_in_HSE06_unless_they_name_another_method": ["This host has a very soft polar vibration, so its values depend more than most on the cell and the lattice.", "In this host HSE06 traps a hole with no defect, about 0.23 eV from its band's edge, and an electron about 0.21 eV from its own. So a defect binds one only by as much as its level is deeper than that.", "Some of these results are doubtful; see the notes after them."], "band_gap_eV": {"HSE06": 3.42, "DD-r²SCAN": 3.47, "HISS": 4.16, "r²SCAN": 2.22}, "level_above_valence_band_eV": {"HSE06": 0.34, "DD-r²SCAN": 0.41, "HISS": 0.87}, "distance_between_the_minima_u½Å": {"HSE06": 4.21, "DD-r²SCAN": 3.48, "HISS": 3.1}, "longest_move_of_an_atom_Å": {"HSE06": 0.25, "DD-r²SCAN": 0.24, "HISS": 0.25}, "part_of_each_relaxation_energy_from_ions_beyond_the_cell_eV": 0.26, "states": [{"charge": 1, "net_spin_μB": 2, "structure_in_HSE06": "One Al lies on a 6-fold site of Ti, with 6 O at 1.87 to 1.95 Å.", "relaxation_is_a_rough_one_from_an_extended_curve_in": "HSE06, DD-r²SCAN and HISS", "relaxation_energy_eV": {"HSE06": 1.2, "DD-r²SCAN": 1.16, "HISS": 1.53}, "phonon_energy_meV": {"HSE06": 24, "DD-r²SCAN": 28, "HISS": 35}, "Huang_Rhys_factor": {"HSE06": 42.0, "DD-r²SCAN": 35.0, "HISS": 39.0}}, {"charge": 0, "net_spin_μB": 1, "structure_in_HSE06": "One Al lies on a 6-fold site of Ti, with 6 O at 1.87 to 1.96 Å.", "relaxation_energy_eV": {"HSE06": 1.41, "DD-r²SCAN": 1.4, "HISS": 1.64}, "phonon_energy_meV": {"HSE06": 27, "DD-r²SCAN": 32, "HISS": 38}, "Huang_Rhys_factor": {"HSE06": 45.0, "DD-r²SCAN": 39.0, "HISS": 39.0}}], "electron_capture": {"reaction": "Al_Ti(+1) + e⁻ → Al_Ti(0)", "centre": "attractive", "energy_released_eV": {"HSE06": 3.08, "DD-r²SCAN": 3.06, "HISS": 3.29}, "barrier_rests_on_an_extended_curve_in": "HSE06, DD-r²SCAN and HISS", "Marcus's_barrier_eV": {"HSE06": 0.61, "DD-r²SCAN": 0.62, "HISS": 0.46}, "emitted_light_eV": {"HSE06": 1.67, "DD-r²SCAN": 1.66, "HISS": 1.65}, "its_width_at_0_K_eV": {"HISS": 0.6}, "doubts_on_the_cross_section": "The coupling along the line is very weak, as it is where symmetry forbids it, so other vibrations, or a band just past the edge, may carry the capture. The coupling was taken at a minimum beyond the stretch over which the curves follow one orbital, so it may be another orbital's. An attractive centre often captures much faster through its hydrogen-like states.", "direct_multiphonon_cross_section_at_300_K_cm²": {"HSE06": 1.2e-24, "DD-r²SCAN": 1.4e-24, "HISS": 2e-24}, "its_range_among_the_hybrids_in_decades": 0.2, "in_HSE06": {"coupling_eV_per_u½Å": 0.0005, "coupling_taken_at": "Al_Ti(+1)", "Sommerfeld_factor_at_300_K": 1.1, "coefficient_at_300_K_cm³_per_s": 1.5e-17, "cross_section_cm²": {"150 K": "under 1e-24", "450 K": 1.2e-23}}}, "hole_capture": {"reaction": "Al_Ti(0) + h⁺ → Al_Ti(+1)", "centre": "neutral", "energy_released_eV": {"HSE06": 0.34, "DD-r²SCAN": 0.41, "HISS": 0.87}, "barrier_rests_on_an_extended_curve_in": "HSE06, DD-r²SCAN and HISS", "barrier_on_the_curves_eV": {"HISS": 0.09}, "Marcus's_barrier_eV": {"HSE06": 0.18, "DD-r²SCAN": 0.15, "HISS": 0.08}, "absorbed_light_that_frees_the_carrier_eV": {"HSE06": 1.75, "DD-r²SCAN": 1.81, "HISS": 2.5}, "doubts_on_the_cross_section": "The coupling was taken at a minimum beyond the stretch over which the curves follow one orbital, so it may be another orbital's.", "direct_multiphonon_cross_section_at_300_K_cm²": {"HSE06": 7.9e-17, "DD-r²SCAN": 3e-16, "HISS": 1.7e-15}, "its_range_among_the_hybrids_in_decades": 1.3, "in_HSE06": {"coupling_eV_per_u½Å": 0.039, "coupling_taken_at": "Al_Ti(+1)", "Sommerfeld_factor_at_300_K": 1.0, "coefficient_at_300_K_cm³_per_s": 5.7e-10, "cross_section_cm²": {"150 K": 2.2e-18, "450 K": 3.6e-16}, "its_activation_energy_near_300_K_eV": 0.11}}, "agreement_between_methods": {"the_level_lies": {"in the gap's lower half": "HSE06, DD-r²SCAN and HISS"}, "the_lower_barrier_on_the_curves_is": {"the hole's": "HSE06, DD-r²SCAN and HISS"}, "the_electron's_capture_is": {"inverted": "HSE06, DD-r²SCAN and HISS"}, "the_hole's_capture_is": {"not inverted": "HSE06, DD-r²SCAN and HISS"}, "range_of_λ_among_the_hybrids_as_percent_of_its_mean": 22}, "atoms_in_HSE06": {"orbital_that_takes_the_carrier": "By Löwdin's projections at x = 0.5 and one k-point, which can make like atoms differ, it has 60% on O6 (mostly p), and 5% on the half of the atoms that is furthest from the defect.", "bonds_and_near_distances_that_change_most_Å_from_+1_to_0": ["Ti2–O6 2.154 → 1.909", "Ti2–O8 1.838 → 2.057", "Ti1–O6 2.150 → 1.934", "Ti1–O7 1.827 → 1.968", "Ti4–O10 1.977 → 2.108", "Ti3–O9 2.049 → 1.919"], "columns": "atom | place at x = 0, in Å from the defect's middle | move to x = 1, in Å | moments at x = 0 and 1, in μB | Bader charges likewise", "nearest_atoms": ["Al1 | 0.00 0.00 0.00 | -0.04 0.04 0.05 | 0.02 0.01 | 2.60 2.60", "O1 | 0.89 -0.89 -1.39 | -0.02 0.01 0.03 | 0.00 0.00 | -1.33 -1.32", "O2 | -0.89 0.89 -1.39 | -0.01 0.01 0.01 | 0.00 0.00 | -1.33 -1.34", "O3 | 1.35 1.35 0.13 | 0.03 0.01 -0.02 | 0.06 0.03 | -1.30 -1.30", "O4 | -1.35 -1.36 0.10 | -0.01 -0.02 0.00 | 0.04 0.02 | -1.31 -1.31", "O5 | 0.89 -0.90 1.49 | 0.00 0.00 0.01 | 0.81 0.82 | -0.86 -0.86", "O6 | -0.90 0.89 1.49 | 0.00 0.00 0.05 | 0.81 0.00 | -0.86 -1.34", "Ti1 | -0.01 0.00 3.23 | -0.13 0.09 -0.10 | 0.00 0.00 | 2.42 2.44", "Ti2 | -2.40 2.44 1.54 | 0.15 -0.20 0.00 | 0.00 0.00 | 2.44 2.46", "O7 | 0.89 -0.90 4.55 | -0.02 0.02 -0.03 | 0.00 0.00 | -1.21 -1.23", "Ti3 | -0.07 -4.61 5.99 | 0.14 0.03 -0.01 | 0.00 0.00 | 2.46 2.46", "O8 | -3.72 3.71 1.57 | 0.01 -0.03 0.01 | 0.00 0.00 | -1.23 -1.23", "Ti4 | 2.25 -2.37 4.51 | -0.03 0.15 -0.03 | 0.00 0.00 | 2.46 2.45", "O9 | 1.41 -3.19 5.99 | -0.01 0.00 0.00 | 0.00 0.00 | -1.22 -1.24", "O10 | 3.70 -3.71 4.52 | 0.01 0.00 0.00 | 0.00 0.00 | -1.23 -1.22"]}, "curves_in_HSE06": {"columns": "x | Q in u½Å | the cell's energy in eV above its own minimum, of Al_Ti(+1) | of Al_Ti(0). Brackets mark a point that the curve leaves out, as one charge's electrons are changing their state there or before it, and a dash one that wasn't obtained.", "points": ["-1.22 | -5.13 | 2.641 | –", "-0.94 | -3.97 | 1.437 | –", "-0.66 | -2.77 | 0.634 | –", "-0.37 | -1.54 | 0.179 | (1.474)", "0.00 | 0.00 | 0.000 | (1.152)", "0.25 | 1.05 | 0.068 | 0.705", "0.50 | 2.10 | 0.243 | 0.334", "0.75 | 3.16 | (0.390) | 0.090", "1.00 | 4.21 | (0.347) | 0.000", "1.32 | 5.55 | (0.522) | 0.177", "1.57 | 6.62 | (0.973) | 0.635", "1.82 | 7.67 | (1.766) | 1.436", "2.06 | 8.68 | (2.960) | 2.640"]}, "host_crystal": {"primitive_cell_Å": ["0.0000 0.0000 2.9532", "4.5962 0.0000 0.0000", "0.0000 4.5962 0.0000"], "supercell_matrix": [[3, 0, 2], [-3, 2, 0], [-3, 0, 2]], "nearest_image_Å": 12.8, "means_over_directions_in_r²SCAN": {"optical_permittivity": 7.0, "static_permittivity": 562.0, "mean_longitudinal_optical_phonon_meV": 95}, "masses_of_one_band_and_valley_in_HSE06": {"electron": {"density_of_states": 0.89, "harmonic_mean": 0.84}, "hole": {"density_of_states": 2.6, "harmonic_mean": 2.6}}}, "notes_on_the_results": {"notes_with_values_in_HSE06_unless_they_name_another_method": ["In HSE06 and DD-r²SCAN the carrier changes its orbital on the defect between the minima. The curves keep to one orbital, so barriers beyond that change are less sure.", "In r²SCAN a carrier spread over the cell on relaxing, so there are no values.", "With no defect, this host traps two holes in HSE06 as an O–O bond, and this level is little deeper than that, if at all. "]}, "run_times": ["HSE06 relaxation and search for lower electronic states in our DFT code, 3 runs (144 atoms): 34 to 50 s each on one H100.", "HSE06 in our DFT code: both charges' relaxations, the points of both curves, and the searches for lower electronic states (144 atoms): 207 s on one H100.", "HSE06 relaxation of the perfect supercell, and band edges in the primitive cell, in our DFT code (144 atoms): 18 s on one H200.", "HSE06 electron–phonon couplings with the band edges in our DFT code (144 atoms): 86 s on one H100.", "DD-r²SCAN in our DFT code: both charges' relaxations, the points of both curves, and the searches for lower electronic states (144 atoms): 309 s on one H100.", "DD-r²SCAN relaxation of the perfect supercell, and band edges in the primitive cell, in our DFT code (144 atoms): 30 s on one H200.", "HISS in our DFT code: both charges' relaxations, the points of both curves, and the searches for lower electronic states (144 atoms): 274 s on one H100.", "HISS relaxation of the perfect supercell, and band edges in the primitive cell, in our DFT code (144 atoms): 29 s on one H100.", "r²SCAN in our DFT code: both charges' relaxations, the points of both curves, and the searches for lower electronic states (144 atoms): 1,267 s on 32 vCPUs (AMD EPYC 9755).", "r²SCAN relaxation of the perfect supercell, and band edges in the primitive cell, in our DFT code (144 atoms): 14 s on 32 vCPUs (AMD EPYC)."]}